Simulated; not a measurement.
{"formula": "SrNp2S5", "space_group": "P2_1/c", "property": "electric field gradients and quadrupole couplings", "method": {"name": "r²SCAN", "program": "dft", "known_error": "In our tests on 74 crystals, none a known magnet or with a U, 83 quadrupole couplings lay typically 10% from the measured ones, but small ones can be far off, and in four salts with nearly degenerate d orbitals Fe's Mössbauer splittings were mostly 1.6 to 3 times too large."}, "notes": ["The gradients are for atoms at rest. Vzz is the tensor's principal value of largest size. A coupling is the size of eQVzz/h, for the isotope's tabulated quadrupole moment Q (Stone, IAEA, INDC(NDS)-0833, 2021). A site's number counts its element's sites in the structure's order.", "Spin–orbit coupling is left out, which can move the gradients at and beside Np. In our tests it moved some heavy elements' by next to nothing, and Bi's in Bi₂Se₃ by over half.", "The gradients are those of the magnetic state, whose order, uneven filling of the orbitals or slight distortion can give a site a gradient or an asymmetry that the structure's symmetry forbids. Where it makes a site's atoms differ, the largest is given. An NQR line leaves out the hyperfine field of that order, which would split it.", "The remaining notes are on the crystal's structure and ground state.", "A partly filled 5f shell has several states in r²SCAN, and a calculation can end in one that is up to 0.1 eV per atom above the lowest, with another gap and another ranking of the magnetic orders.", "The ground state's moments on neptunium are the spins alone, without the orbital moments that spin–orbit coupling brings. The real moments on neptunium, and their order, may be quite different, or they may vanish.", "r²SCAN puts the filled 5f levels of neptunium too high and the empty ones too low, so the real gap may be much wider than r²SCAN's.", "r²SCAN can choose the wrong magnetic order, or give one to a crystal that really has none."], "caution": "Some of these results are doubtful; see the notes after them.", "structure": {"cell": {"a": 8.293, "b": 7.475, "c": 11.793, "beta": 90.35}, "sites": [["Sr", "4e", 0.0068, 0.0482, 0.3291], ["Np", "4e", 0.2505, 0.5577, 0.4947], ["Np", "4e", 0.4996, 0.5121, 0.1762], ["S", "4e", 0.0352, 0.1797, 0.0786], ["S", "4e", 0.2662, 0.6883, 0.7136], ["S", "4e", 0.275, 0.1644, 0.8119], ["S", "4e", 0.2863, 0.547, 0.9984], ["S", "4e", 0.4628, 0.1599, 0.1024]], "relaxed_in": "r²SCAN", "starting_structure": "a guess, made by putting other elements into another crystal's structure, and relaxing or resizing it with learned potentials"}, "values": {"sites": {"Sr": {"Vzz_1e21_V_per_m2": 3.91, "asymmetry": 0.4, "isotope": "87Sr", "quadrupole_coupling_size_MHz": 28.9, "highest_NQR_line_MHz": 4.75}, "Np1": {"Vzz_1e21_V_per_m2": null}, "Np2": {"Vzz_1e21_V_per_m2": null}, "S1": {"Vzz_1e21_V_per_m2": -2.31, "asymmetry": 0.71, "Vzz_axis": "at 22° to its shortest bond (to Np)", "isotope": "33S", "quadrupole_coupling_size_MHz": 3.87, "highest_NQR_line_MHz": 2.09}, "S2": {"Vzz_1e21_V_per_m2": 1.53, "asymmetry": 0.97, "Vzz_axis": "at 80° to its shortest bond (to Np)", "isotope": "33S", "quadrupole_coupling_size_MHz": 2.56, "highest_NQR_line_MHz": 1.46}, "S3": {"Vzz_1e21_V_per_m2": 2.31, "asymmetry": 0.95, "Vzz_axis": "at 63° to its shortest bond (to Np)", "isotope": "33S", "quadrupole_coupling_size_MHz": 3.87, "highest_NQR_line_MHz": 2.21}, "S4": {"Vzz_1e21_V_per_m2": -1.62, "asymmetry": 0.44, "Vzz_axis": "at 87° to its shortest bond (to Np)", "isotope": "33S", "quadrupole_coupling_size_MHz": 2.71, "highest_NQR_line_MHz": 1.4}, "S5": {"Vzz_1e21_V_per_m2": -1.7, "asymmetry": 0.27, "Vzz_axis": "at 60° to its shortest bond (to Np)", "isotope": "33S", "quadrupole_coupling_size_MHz": 2.85, "highest_NQR_line_MHz": 1.44}}}, "ground_state": {"method": "r²SCAN", "program": "dft", "energy_above_hull_meV_per_atom": 0, "magnetic_order": "ferromagnetic"}, "notes_on_the_results": {"notes": ["In 10²¹ V/m², Vzz comes out as −11.6 (asymmetry 0.70) at Np1 and +16.1 (asymmetry 0.55) at Np2. That isn't given as a value, since the f shell may be partly filled, and this calculation can't be relied on for which of its orbitals are filled.", "By Löwdin's projections, S1's p orbital along the axis of Vzz holds 1.54 electrons, and the two across it 1.53 each on average; S3's p orbital along the axis of Vzz holds 1.52 electrons, and the two across it 1.54 each on average; S5's p orbital along the axis of Vzz holds 1.51 electrons, and the two across it 1.48 each on average. These counts move charge from anions to cations, so they compare only between sites with like neighbours, and to about 0.03 electron. In our tests an imbalance of under 0.2 electron followed the gradient poorly.", "Where the asymmetry is near 1, Vzz's sign and axis say little.", "The remaining notes are on the crystal's structure and ground state.", "The ground state's band edges weren't searched for again with spin–orbit coupling, so its gap with that may be too wide."]}, "run_times": {"this_property": ["r²SCAN single point with electric field gradients (32 atoms, 64 k-points, spin-polarised): 18 min on 16 vCPUs (AMD EPYC).", "r²SCAN single point (32 atoms, 64 k-points, spin-polarised): 29 min on 16 vCPUs (Intel Xeon).", "Together these used 13 vCPU-hours."]}}